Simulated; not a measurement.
{"formula": "Sr2ZnSbAs", "space_group": "Cmc2_1", "property": "piezoelectric response", "method": {"name": "r²SCAN+rVV10, from the Berry phases and stresses of strained cells, the Born charges and the vibrations at Γ, at 0 K, with the response to a field in r²SCAN", "program": "dft", "known_error": "In our tests of r²SCAN on three crystals like wurtzite, d₃₃ was 2 to 20% from the measured one, and a soft crystal's coefficients, or those whose electrons' and atoms' parts largely cancel, can be much further off."}, "notes": ["The coefficients are the independent ones of one domain, in Voigt's notation, with x along a and y in the plane of a and b. e is for a held strain, and d for a free crystal. Both change sign in the inverted crystal.", "The values leave out spin–orbit coupling."], "caution": "The crystal's structure or ground state is in some doubt; see the notes after the results.", "values": {"largest_longitudinal_e_C_per_m2": 0.26, "largest_longitudinal_d_pC_per_N": 5.2, "largest_shear_d_pC_per_N": 10.4, "size_of_hydrostatic_d_pC_per_N": 1.0, "largest_longitudinal_g_mV_m_per_N": 37.1, "largest_thickness_coupling_k2_percent": 0.7, "largest_shear_thickness_coupling_k2_percent": 1.6, "largest_clamped_film_e31f_C_per_m2": 0.43, "largest_harvesting_figure_GPa": 1.2, "e_C_per_m2": {"e15": -0.03, "e24": -0.18, "e31": 0.12, "e32": -0.39, "e33": 0.15}, "d_pC_per_N": {"d15": -1.0, "d24": -7.9, "d31": 2.4, "d32": -7.4, "d33": 3.9}, "elastic_constants_GPa": {"C11": 110, "C12": 28.8, "C13": 17.8, "C22": 71.8, "C23": 18.5, "C33": 63.1, "C44": 23.3, "C55": 28.2, "C66": 33.1}}, "structure": {"cell": {"a": 4.412, "b": 18.491, "c": 7.268}, "sites": [["Sr", "4a", 0, 0.0122, 0], ["Sr", "4a", 0, 0.1946, 0.2496], ["Zn", "4a", 0, 0.3747, 0.0809], ["Sb", "4a", 0, 0.1657, 0.7494], ["As", "4a", 0, 0.428, 0.7753]], "relaxed_in": "r²SCAN+rVV10", "starting_structure": "a calculated one, made by putting other elements into a structure from the Materials Project or the Crystallography Open Database and relaxing it with the learned potential PET-OMat"}, "ground_state": {"method": "r²SCAN+rVV10", "program": "dft", "energy_above_hull_meV_per_atom": 2, "magnetic_order": "none"}, "notes_on_the_results": {"notes": ["The longitudinal e is largest in size along (x, y, z) = (0.00, 0.85, 0.53), at −0.26 C/m². Of that, +0.03 comes from the electrons with the atoms held, and −0.29 from the atoms' shifts, to which the vibration at 131 cm⁻¹ (58% Sr and 36% As, by kinetic energy) gives −0.18.", "A plate's most nearly longitudinal thickness vibration has a coupling k² of up to 0.7%, with the plate's normal along (x, y, z) = (0.00, 0.84, 0.54). Along it, the static permittivity with the cell held is 15.8, and the stiffness against stretching is 68 GPa. A shear thickness vibration's k² is up to 1.6%, with the normal along (x, y, z) = (0.00, 0.50, 0.86). Its motion is along (x, y, z) = (0.00, 0.84, −0.54), with an e of 0.25 C/m² in size and a stiffness at zero field of 24.1 GPa. The static permittivity along that normal is 16.9.", "In a film that its substrate holds in the plane, the transverse coefficient e₃₁,f, which is the charge on its faces for a stretch in the plane, is up to 0.43 C/m² in size, with the film's normal along c. With that normal, e₃₁,f is −0.43 C/m² for a stretch along (x, y, z) = (0.00, 1.00, 0.00), against +0.08 for one across that. Of the −0.43, −0.04 comes from the electrons with the atoms held, and −0.39 from the atoms' shifts, to which the vibration at 96 cm⁻¹ (48% Sr, 35% Sb and 11% As, by kinetic energy) gives −0.21. The harvesting figure e₃₁,f²/ε is up to 1.2 GPa, with the normal along c, where the film's relative permittivity is 17.6.", "In size, the largest longitudinal d is 5.2 pC/N, along (x, y, z) = (0.00, 0.86, 0.52). The largest voltage coefficient g of a plate with electrodes on its faces, which is d over the free crystal's permittivity, both along its normal, is 37.1 mV m/N, along (x, y, z) = (0.00, 0.87, 0.50). The largest shear coefficient of any cut is 10.4 pC/N in size, with the field along (x, y, z) = (0.00, 0.52, 0.86), and the shear in a plane that contains the field. The hydrostatic coefficient, which is the polarisation that an equal pressure on all sides gives, is 1.0 pC/N in size. For a field along the polar axis, in whichever sense gives the larger result, the least of the three principal strain coefficients is −3.9 pC/N.", "The remaining notes are on the crystal's structure and ground state.", "In r²SCAN+rVV10, a gap as narrow as this crystal's is often half the real one, or less."]}, "run_times": {"this_property": ["r²SCAN+rVV10 finite-difference Γ-point phonons with their ground state (10 atoms, 120 k-points): 81 s on 16 vCPUs (AMD EPYC).", "r²SCAN DFPT permittivity and Born charges with their ground state (10 atoms, 120 k-points, 630-point k-mesh for the density and further k-points of its own for the field's response): 1.9 min on 16 vCPUs (AMD EPYC).", "r²SCAN+rVV10 single point with Berry-phase polarisation, 7 runs (10 atoms, 320 k-points): 15 to 54 s each on 16 vCPUs, summing to 3.9 min.", "Together these used 1.9 vCPU-hours."]}}